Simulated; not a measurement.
{"formula": "CuGa3As2Te2", "space_group": "P-4m2", "property": "point defect", "of": {"defect": "Eu on Cu's site"}, "method": {"name": "HSE06 supercell at one k-point, with the atoms held where r²SCAN+rVV10 left them after a search in PBEsol, and corrected for its size", "program": "VASP 6.6.1, with our DFT code for the band gap and the permittivities, and pydefect 0.10.1 for the correction", "known_error": "Levels of a 4f shell weren't checked against measurement, but in r²SCAN Eu's lay 1.1 and 2.9 eV nearer the valence band, in two crystals, than an empirical model of spectra puts them."}, "notes": ["Where Eu has a partly filled d or f shell, its levels are less sure, since its structures and spins come from semilocal functionals, and a hybrid too can misplace such a shell. Spin–orbit coupling is left out, though it is strong in the f shell of Eu.", "The remaining notes are on the crystal's structure and ground state.", "r²SCAN+rVV10 puts Cu's and Ag's filled d levels too high, so such a compound's gap is typically 0.6 to 1.1 eV too narrow, and can close.", "With spin–orbit coupling a gap in r²SCAN+rVV10 is usually too narrow, so it needn't be nearer the real one than the gap without."], "caution": "Some of these results are doubtful; see the notes after them.", "structure": {"cell": {"a": 4.098, "c": 11.733}, "sites": [["Cu", "1a", 0, 0, 0], ["Ga", "1d", 0, 0, 0.5], ["Ga", "2f", 0.5, 0.5, 0.2653], ["As", "2g", 0, 0.5, 0.3822], ["Te", "2g", 0, 0.5, 0.8742]], "relaxed_in": "r²SCAN+rVV10", "starting_structure": "a calculated one, made by putting other elements into a structure from the Materials Project or the Crystallography Open Database and relaxing it with the learned potential PET-OMat"}, "values": {"host_band_gap_eV": 0.93, "stable_charges": [1, 0], "further_charges_may_be_stable": true, "transition_levels": [{"charges": "+1/0", "above_valence_band_eV": null, "below_conduction_band_eV": null}]}, "ground_state": {"method": "r²SCAN+rVV10", "program": "our DFT code", "energy_above_hull_meV_per_atom": 16, "magnetic_order": "none"}, "notes_on_the_results": {"notes": ["Charges from +2 to 0 were calculated, in a supercell of 64 atoms whose images lie 11.6 Å apart. There, at one mean-value k-point, away from Γ, VASP relaxed ten defect structures with PBEsol, and then, with r²SCAN+rVV10, the best at each charge that the defect held. A relaxation stops, often at its first step in the second functional, once it is predicted to gain under 4 meV more in the first or 8 meV in the second, and that gain is counted. One that runs out of steps may have up to 50 meV left. The size correction (after Kumagai and Oba) uses a static permittivity of 12.3 to 12.5 by axis, from our DFT code's perturbation theory with r²SCAN. That functional gives this crystal a direct gap of only 0.42 eV, so the permittivity is a rough one, from a coarse k-mesh that avoids the points of high symmetry.", "VASP then ran HSE06 on three of the defect's structures and on the perfect cell, with the atoms held. Those are the states that were stable in r²SCAN or might become so, with any other spin that lay lowest in PBEsol but that neither of the two could hold, and the hybrid hasn't tested any other charge. The valence-band top is the perfect cell's highest level, moved by r²SCAN's step from its k-point to the true top, and the gap of 0.9 eV is HSE06's by our DFT code. These values leave out spin–orbit coupling, which narrows the ground state's gap by 0.12 eV.", "As the Fermi level rises through the gap, the defect's charge goes from +1 to 0. (+1/0) isn't settled: at a charge of 0, a further electron may well be held like the one before it, but this method can't show by how much. It isn't known whether the defect can turn negative.", "Counting from the valence-band top, the study from r²SCAN+rVV10's energies, in the same gap, has (+1/0) not settled.", "At a charge of +1, with seven unpaired electrons and 99% of the atoms' spin on one Eu, it has 1 Cu at 2.93 Å, 5 Te at 2.96 to 3.25 Å, 2 Ga at 3.09 Å and 1 As at 3.35 Å, where Cu had 4 Te at 2.53 Å (of which 1 Te is now 4.12 Å away), and lies 2.0 Å off the site.", "In HSE06 some of the charge is in a band at a charge of +2 and 0, so those are left out.", "These further numbers aren't settled. A state at a charge of 0 isn't counted, since some of the charge is in a band. If it is counted, then by HSE06's own states, at +2, +1 and 0, (+1/0) lies 0.22 eV inside the conduction band. The energy of so spread an electron depends on the cell. At its one k-point, the perfect crystal's lowest empty level lies 0.45 eV above the conduction-band bottom, and the electron gains up to 0.08 eV by exchange with itself.", "Each charge's spin was set by Hund's rule. At a charge of +1 it has moved so far that it is really an interstitial beside a vacancy. Only the nearest neighbours are listed, so longer bonds may be left out."]}, "run_times": {"this_property": ["Our DFT code, r²SCAN single point, 2 runs (8 atoms): 11 s (50 k-points) and 14 s (196 k-points) on 4 vCPUs (AMD EPYC).", "Our DFT code, r²SCAN single point with band energies, 3 runs (8 atoms): from 11 s (147 k-points, bands at 4 k-points) to 30 s (128 k-points, bands at 85 k-points) on 4 vCPUs (AMD EPYC), summing to 54 s.", "Our DFT code, HSE06 single point with band energies (8 atoms, 147 k-points, bands at 3 k-points): 2.0 min on 16 vCPUs (AMD EPYC).", "Our DFT code, HSE06 single point (8 atoms, 147 k-points): 60 s on 16 vCPUs (AMD EPYC).", "Our DFT code, r²SCAN DFPT permittivity and Born charges with their ground state (8 atoms, 50 k-points): 6.3 min on 4 vCPUs (AMD EPYC).", "Our DFT code, r²SCAN DFPT Γ-point phonons with their ground state (8 atoms, 50 k-points): 22 min on 4 vCPUs (AMD EPYC).", "pydefect, finite-size charge corrections, 9 runs: 2 to 3 s each on 4 vCPUs, summing to 23 s.", "Its runs, timed or not, include those on the perfect crystal, and the semilocal search for the defect's structures."]}}